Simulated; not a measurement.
{"formula": "Y4Sb2PTe", "space_group": "P2/m", "property": "Bader charges", "method": {"name": "r²SCAN+rVV10, with Bader's analysis of the density", "program": "our DFT code", "known_error": "In our tests on over 100 crystals, our DFT code's and VASP's mean charges of an element differed by 0.01 e in the median, and by about 0.3 e at most, in perchlorates, where our DFT code's match a calculation with all the electrons."}, "notes": ["Sites are numbered by element in the order of the structure's list, and are given only where an element's atoms differ by 0.05 e or more.", "A Bader charge is not an oxidation state: in a salt it's usually smaller, and in an alloy it also counts how the atoms share the space.", "Our own script averages the atoms' charges, and gives any maximum of the density on a bond between two like atoms of a non-metal or metalloid to those atoms.", "Electrons between the atoms, as in an electride, count as an atom's unless the density has a maximum there.", "The values leave out spin–orbit coupling."], "values": {"mean_charges_e": {"Y": 1.75, "Sb": -1.77, "P": -1.98, "Te": -1.46}, "charges_of_unlike_sites_e": {"Sb1": -1.81, "Sb2": -1.73}, "mean_basin_volumes_Å3": {"Y": 16.4, "Sb": 40.8, "P": 34.2, "Te": 39.2}}, "structure": {"cell": {"a": 7.388, "b": 4.261, "c": 7.431, "beta": 109.36}, "sites": [["Y", "2m", 0.2639, 0, 0.769], ["Y", "2n", 0.2542, 0.5, 0.2341], ["Sb", "1a", 0, 0, 0], ["Sb", "1f", 0, 0.5, 0.5], ["P", "1e", 0.5, 0.5, 0], ["Te", "1g", 0.5, 0, 0.5]], "relaxed_in": "r²SCAN+rVV10", "starting_structure": "a calculated one from the Alexandria database"}, "ground_state": {"method": "r²SCAN+rVV10", "program": "our DFT code", "energy_above_hull_meV_per_atom": 63, "magnetic_order": "none"}, "run_times": {"this_property": ["Our DFT code, r²SCAN+rVV10 single point with Bader charges (8 atoms, 384 k-points): 15 s on 16 vCPUs (AMD EPYC)."]}}